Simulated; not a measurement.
{"formula": "MgRh2SnO6", "space_group": "R3", "property": "phonon spectrum", "method": {"name": "harmonic phonons by finite displacements in r²SCAN", "program": "The DFT code for the forces and phonopy 4.13 for the interpolation, with our own scripts for the force constants and sums", "known_error": "In our tests of r²SCAN on insulators without moments, the highest optical frequency at Γ, without any longitudinal shift, was typically 1.3% from the measured one (91 crystals) and the entropy at 298 K 1.2% (62), with nine in ten within about 6 and 4%, but one soft polar mode was 30% too low."}, "notes": ["The force constants are from frozen waves at 4 distinct wavevectors, on a superlattice that is at least 10 Å across.", "The LO–TO splitting is from Born charges and ε∞ found by perturbation theory with r²SCAN.", "The optical frequencies at Γ are without the shift of the longitudinal modes.", "The sums over the modes are given whether or not the crystal survives to each temperature, and leave out anharmonicity and thermal expansion.", "An instability between the calculated wavevectors could be missed, as could a weak one to a uniform strain.", "The Debye temperature is that of a Debye spectrum with the same mean frequency, and can lie far from the usual one, which rests on the sound waves.", "The dispersion's lines are in the reciprocal axes of the conventional cell, and run from Γ up to the wave that doubles the primitive cell. A point with * is interpolated, which is least sure for the lowest branches, and can make a real mode imaginary. At ζ = 0 the longitudinal modes have their shift for that direction.", "Wavevectors q are in the reciprocal axes of the conventional cell.", "The values leave out spin–orbit coupling.", "The remaining notes are on the crystal's structure and ground state.", "In our tests on compounds of Rh, Ir, Pd, Pt or Au with oxygen or a halogen, the gap in r²SCAN was typically 30 to 50% narrower than HSE06's, which may itself be too wide."], "values": {"has_imaginary_modes": false, "highest_frequency_cm-1": 658, "optical_frequencies_at_gamma_cm-1": [177, 212, 212, 254, 264, 264, 317, 317, 343, 363, 363, 380, 430, 430, 452, 508, 508, 529, 546, 546, 546, 563, 576, 576, 630, 631, 631], "highest_longitudinal_frequency_at_gamma_cm-1": 658, "frequencies_at_zone_boundary_cm-1": {"q = (0, 1/2, 1)": [111, 129, 158, 164, 178, 191, 213, 223, 238, 302, 322, 335, 361, 370, 385, 437, 452, 457, 516, 521, 529, 545, 551, 558, 572, 576, 585, 625, 633, 644], "q = (1/2, 0, 1/2)": [115, 123, 147, 166, 186, 201, 222, 248, 265, 308, 312, 325, 351, 356, 397, 435, 451, 454, 501, 508, 536, 541, 558, 563, 574, 582, 593, 625, 629, 642], "q = (0, 0, 3/2)": [120, 120, 158, 163, 163, 186, 232, 258, 258, 292, 324, 324, 380, 380, 399, 435, 435, 440, 525, 525, 532, 532, 550, 568, 577, 577, 596, 626, 626, 639]}, "dispersion_cm-1": {"(ζ, 0, 0)": {"ζ = 0": [0, 0, 0, 177, 212, 218, 254, 264, 267, 317, 322, 343, 363, 365, 380, 430, 430, 452, 508, 515, 529, 546, 546, 563, 573, 576, 593, 630, 631, 658], "ζ = 3/4*": [101, 110, 147, 177, 181, 193, 224, 248, 254, 305, 319, 328, 366, 371, 390, 431, 445, 453, 516, 523, 531, 539, 553, 565, 571, 580, 589, 626, 630, 641], "ζ = 3/2": [111, 129, 158, 164, 178, 191, 213, 223, 238, 302, 322, 335, 361, 370, 385, 437, 452, 457, 516, 521, 529, 545, 551, 558, 572, 576, 585, 625, 633, 644]}, "(ζ, ζ, 0)": {"ζ = 0": [0, 0, 0, 177, 212, 218, 254, 264, 267, 317, 322, 343, 363, 365, 380, 430, 430, 452, 508, 515, 529, 546, 546, 563, 573, 576, 593, 630, 631, 658], "ζ = 1/3*": [121, 132, 148, 160, 179, 202, 209, 226, 264, 311, 318, 326, 349, 364, 389, 440, 451, 457, 507, 519, 531, 539, 556, 558, 570, 582, 592, 624, 631, 642], "ζ = 1/2": [111, 129, 158, 164, 178, 191, 213, 223, 238, 302, 322, 335, 361, 370, 385, 437, 452, 457, 516, 521, 529, 545, 551, 558, 572, 576, 585, 625, 633, 644]}, "(0, 0, ζ)": {"ζ = 0": [0, 0, 0, 184, 212, 212, 261, 264, 264, 317, 317, 346, 363, 363, 383, 430, 430, 452, 508, 508, 546, 546, 546, 561, 576, 576, 605, 631, 631, 644], "ζ = 3/4*": [69, 75, 107, 180, 194, 199, 249, 252, 262, 320, 320, 329, 362, 378, 391, 431, 433, 448, 510, 516, 540, 546, 550, 562, 574, 577, 601, 628, 629, 642], "ζ = 3/2": [120, 120, 158, 163, 163, 186, 232, 258, 258, 292, 324, 324, 380, 380, 399, 435, 435, 440, 525, 525, 532, 532, 550, 568, 577, 577, 596, 626, 626, 639]}}, "density_of_states": {"bin_width_cm-1": 40, "percent_of_modes": [0, 1, 4, 5, 9, 6, 5, 4, 9, 7, 4, 6, 5, 12, 12, 7, 3]}, "mean_frequency_cm-1": 396, "mean_frequency_by_element_cm-1": {"Mg": 322, "Rh": 250, "Sn": 206, "O": 489}, "debye_temperature_of_the_mean_frequency_K": 760, "widest_gap_cm-1": 41, "branch_groups": [{"branches": 9, "range_cm-1": [0, 268], "kinetic_energy_percent": {"Rh": 50, "Sn": 28, "O": 15}}, {"branches": 6, "range_cm-1": [292, 399], "kinetic_energy_percent": {"O": 48, "Mg": 35, "Rh": 13}}, {"branches": 3, "range_cm-1": [429, 459], "kinetic_energy_percent": {"O": 89}}, {"branches": 9, "range_cm-1": [500, 605], "kinetic_energy_percent": {"O": 92}}, {"branches": 2, "range_cm-1": [623, 633], "kinetic_energy_percent": {"O": 95}}, {"branches": 1, "range_cm-1": [639, 658], "kinetic_energy_percent": {"O": 93}}], "zero_point_energy_meV_per_atom": 73.7, "vibrational_free_energy_meV_per_atom": {"50 K": 74, "100 K": 73, "200 K": 67, "298 K": 54, "600 K": -20, "1000 K": -173}, "vibrational_entropy_J_per_K_mol_atoms": {"50 K": 0.6, "100 K": 2.9, "200 K": 9.4, "298 K": 15.7, "600 K": 30.4, "1000 K": 42.4}, "isochoric_heat_capacity_J_per_K_mol_atoms": {"50 K": 1.6, "100 K": 5.7, "200 K": 13.5, "298 K": 18.2, "600 K": 22.9, "1000 K": 24.2}, "isochoric_specific_heat_at_298_K_J_per_g_K": 0.409, "mean_on_site_force_constant_N_per_m": {"Mg": 160, "Rh": 474, "Sn": 401, "O": 241}, "rms_displacement_along_one_axis_at_298_K_Å": {"Mg": 0.069, "Rh": 0.051, "Sn": 0.056, "O": 0.066}, "rms_displacement_along_one_axis_at_0_K_Å": {"Mg": 0.049, "Rh": 0.029, "Sn": 0.03, "O": 0.05}, "rms_displacement_by_axis_at_298_K_Å": {"Mg": {"c": 0.072, "perpendicular to c": 0.068}, "Rh": {"c": 0.052, "perpendicular to c": 0.05}, "Sn": {"c": 0.059, "perpendicular to c": 0.054}, "O": {"c": 0.069, "perpendicular to c": 0.065}}}, "structure": {"cell": {"a": 5.208, "c": 13.91}, "sites": [["Mg", "3a", 0, 0, 0], ["Rh", "3a", 0, 0, 0.2031], ["Rh", "3a", 0, 0, 0.7028], ["Sn", "3a", 0, 0, 0.5009], ["O", "9b", 0.0363, 0.6701, 0.2721], ["O", "9b", 0.0356, 0.3656, 0.7731]], "relaxed_in": "r²SCAN", "starting_structure": "a calculated one from the Alexandria database"}, "ground_state": {"method": "r²SCAN", "program": "dft", "energy_above_hull_meV_per_atom": 19, "magnetic_order": "none"}, "notes_on_the_results": {"notes": ["The zone's boundary is listed only where a wave doubles the cell. The softest mode there has 46% of its kinetic energy on Sn, 34% on Rh and 17% on O. Sn moves furthest."]}, "run_times": {"this_property": ["r²SCAN single point, 21 runs (10 atoms, 6×6×6 k-mesh): 26 to 43 s each on 4 vCPUs (Intel Xeon), summing to 12 min.", "r²SCAN single point, 72 runs (20 atoms, 108 k-points): 8 to 27 s each on 16 vCPUs, summing to 18 min.", "r²SCAN DFPT permittivity and Born charges with their ground state (10 atoms, 5×5×5 k-mesh, further k-points of its own for the field's response): 16 s on 16 vCPUs (Intel Xeon).", "phonopy, phonon spectrum and thermal properties from given force constants (10 atoms): 4 s on 4 vCPUs (Intel Xeon).", "phonopy, phonon density of states from given force constants (10 atoms): 3 s on 4 vCPUs (Intel Xeon).", "phonopy, phonon dispersion from given force constants (10 atoms): 1 s on 4 vCPUs (Intel Xeon).", "Together these used 5.8 vCPU-hours."]}}